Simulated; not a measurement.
{"formula": "HfTiPdCu", "space_group": "P4mm", "property": "relaxed structure and formation energy", "method": {"name": "r²SCAN", "program": "dft", "known_error": "On alloys and other crystals with few anions or none in our tests, it missed measured formation enthalpies by 0.05 eV per atom and volumes by 1.5% on average. Its competing phases and elements may have used any of our builds. Put on one zero, their energies agreed within 0.13 meV per atom in nine of ten, but about one magnetic run in fifty ended in another state."}, "notes": ["A learned potential took the relaxation's first steps, and DFT finished it. No distortion of lower symmetry was looked for, except any that an order of spins or orbitals brings, so the crystal may be unstable against one.", "The values with spin–orbit coupling rest on a further run, with no atom moved. All the others leave it out.", "The hull is built from a list of measured and predicted phases of these elements, in the same method. Most of those were relaxed by a learned potential and then loosely by DFT, which in a few left the potential's cell as it was.", "In our tests the cohesive energies of 22 transition metals missed by 0.4 eV per atom on average, and a compound carries its elements' errors in proportion.", "The states at the Fermi level are averaged over about 0.1 eV.", "Our list of phases has no other structure of this formula, so none was compared."], "structure": {"cell": {"a": 3.229, "c": 6.174}, "sites": [["Hf", "1a", 0, 0, 0], ["Ti", "1b", 0.5, 0.5, 0.301], ["Pd", "1a", 0, 0, 0.5273], ["Cu", "1b", 0.5, 0.5, 0.7546]], "relaxed_in": "r²SCAN", "before_relaxation": {"source": "a calculated one from the Alexandria database", "space_group": "P4mm", "cell": {"a": 3.26, "c": 6.189}, "sites": [["Hf", "1a", 0, 0, 0], ["Ti", "1b", 0.5, 0.5, 0.2984], ["Pd", "1a", 0, 0, 0.5239], ["Cu", "1b", 0.5, 0.5, 0.7559]]}}, "values": {"formation_energy_eV_per_atom": -0.381, "energy_above_hull_meV_per_atom": 40, "cohesive_energy_eV_per_atom": 5.14, "band_gap_eV": 0.0, "states_at_fermi_level_per_eV_per_atom": 0.53, "unenhanced_sommerfeld_coefficient_mJ_per_K2_per_mol_of_atoms": 1.26, "density_g_per_cm3": 10.22, "volume_Å3_per_atom": 16.1, "magnetic_order": "none", "formation_energy_with_spin_orbit_eV_per_atom": -0.383, "band_gap_with_spin_orbit_eV": 0.0, "states_at_fermi_level_with_spin_orbit_per_eV_per_atom": 0.53, "dimensions_of_bonding": 3, "is_polar": true, "nearest_neighbours_Å": {"Pd–Cu": 2.68, "Ti–Pd": 2.68, "Hf–Cu": 2.74}, "neighbours": {"Hf": "4 Cu at 2.74 Å, 2 Pd at 2.92 and 3.26 Å, 4 Ti at 2.94 Å and 4 Hf at 3.23 Å", "Ti": "4 Pd at 2.68 Å, 1 Cu at 2.80 Å, 4 Hf at 2.94 Å and 4 Ti at 3.23 Å", "Pd": "4 Ti at 2.68 Å, 4 Cu at 2.68 Å, 2 Hf at 2.92 and 3.26 Å and 4 Pd at 3.23 Å", "Cu": "4 Pd at 2.68 Å, 4 Hf at 2.74 Å and 1 Ti at 2.80 Å"}, "shortest_distances_of_other_pairs_Å": {"Cu–Cu": 3.23}, "lowest_mixture_of_other_formulas": [{"formula": "HfPdCu", "space_group": "I4mm", "share_of_atoms": 0.5, "formation_energy_eV_per_atom": -0.541, "structure_is_from": "Alexandria"}, {"formula": "Ti2Cu", "space_group": "I4/mmm", "share_of_atoms": 0.25, "formation_energy_eV_per_atom": -0.117, "structure_is_from": "the Materials Project"}, {"formula": "Ti2Pd", "space_group": "I4/mmm", "share_of_atoms": 0.125, "formation_energy_eV_per_atom": -0.453, "structure_is_from": "the Materials Project"}, {"formula": "Hf2Pd", "space_group": "I4/mmm", "share_of_atoms": 0.125, "formation_energy_eV_per_atom": -0.514, "structure_is_from": "the Materials Project"}], "energy_above_that_mixture_meV_per_atom": 40}, "notes_on_the_results": {"notes": ["The formation energy is relative to hcp Hf, ω-Ti (lower in r²SCAN than its usual form), fcc Pd (ferromagnetic in r²SCAN, unlike the real metal; the moments lower that metal by about 10 meV per Pd atom) and fcc Cu.", "No lower state came from starting with parallel or opposed spins."]}, "run_times": {"relaxation_and_ground_state": ["The learned potential PET-MAD, first guess at the structure, which DFT may not use (4 atoms): 17 s on 4 vCPUs (AMD EPYC).", "r²SCAN single point, 10 runs: from 6 s (4 atoms, 512 k-points, light settings) to 32 s (8 atoms, 256 k-points, spin-polarised, light settings) on 4 vCPUs (AMD EPYC), summing to 2.5 min.", "r²SCAN relaxation (4 atoms, 576 k-points, 6 steps): 15 s on 4 vCPUs (AMD EPYC).", "r²SCAN relaxation (4 atoms, 3,150 k-points, 4 steps): 15 s on 16 vCPUs (AMD EPYC).", "r²SCAN single point with band energies (4 atoms, 648 k-points, bands at 306 k-points): 14 s on 4 vCPUs (AMD EPYC).", "r²SCAN single point with density of states (4 atoms, 2,250 k-points): 20 s on 4 vCPUs (AMD EPYC).", "r²SCAN+SOC single point with density of states (4 atoms, 2,250 k-points): 17 s on 16 vCPUs (AMD EPYC).", "Together these used 23 vCPU-minutes."]}}